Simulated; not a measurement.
{"title": "Electromigration: the electrons' wind on Al as it jumps into a vacancy of Al6Re", "method": "Plane-wave PAW DFT, at 570 eV with a Fermi–Dirac smearing of 0.1 eV and no spin–orbit coupling, in a cell of 112 sites at the cold lattice. r²SCAN relaxed this named jump's ends, from shaken starts, and its path, by a nudged elastic band of five images that also tried three routes to the side, and searched its start and top for lower electronic states. Other routes through the crystal weren't searched here. On a spline through that band, and with no further relaxation, 9 images (half of them by symmetry) gave self-consistent Hamiltonians on 4×4×4 k-points, which the program projected on s, p and d orbitals on 2×2×2. The highest energy is that of a parabola through the top three. The wind is from our own script, and not from that program. It sets each Hamiltonian into the infinite crystal, solves for the scattered waves at the Fermi level (broadened by 0.06 eV) to all orders, fills them as a current would with one relaxation time for all, and sums their work on the atom and its yielding neighbours. Between images it interpolates the Hamiltonians by a cubic, and takes more points of that wherever the force peaks. PBEsol, RPBE and LAK take the same path, scaled to each one's own volume of the crystal, and start from the same spin state. This is a jump in the bulk, whereas atoms in a thin line mostly move along its boundaries and faces. LAK's energies aren't given.", "our tests": "From cells of 64 sites to ones of 108 or 125, r²SCAN's K changed by 1 to 11% for the own atoms of Al, Cu and Mo, by 9 µΩ·cm (over half of a value near zero) for Rh's, and by 40% for Ni in NiAl. From about 100 sites to twice as many, it changed by 7% for that jump and by 4% for one of Al in CuAl2. Twice as many images changed it by 2% or less for Mn in Cu and Nb in Al3Nb, by 3 and 12 µΩ·cm (17% and nearly all, of values near zero) for Ir in IrAl and Rh in RhSi, and by 6 to 48% for Co in Cu, Rh, Ir, W and Co2Si, whose electronic state seems to switch on the way. A band of 11 images changed it by at most 5% in five crooked jumps, and twice the broadening raised Mo's by 11%. On unrelaxed jumps in PBEsol, a rough second route through the program's own linear response gave the force at the top within about 15% in Cu and Al and 35% in Mo. The single relaxation time is untested, and matters most where electrons and holes nearly cancel.", "lab check": "This method missed its lab check. Against 14 firmly measured effective charges times resistivities, nearly all in noble or simple metals, the main method had the wrong sign in 1 (sodium, whose cold cell distorted), and erred by a factor of 1.7 on average, with a wrong sign counted as tenfold. Against 14 less certain ones it had the wrong sign in 4, and the factor was 3.3. In transition metals its sign was wrong in 3 of 4. Most measurements include the direct force, and laboratories differ severalfold. We found none for Ru, Mo, Rh, Ir, W or a compound.", "host": {"formula": "Al6Re", "structure": "space group Cmcm", "space group": "Cmcm (63)", "a, b and c in r²SCAN, Å": [7.588, 6.575, 8.999]}, "jump": {"sites": "from the Al site 8f to another", "length, Å": 2.69, "in units of a, b and c": [0.0, 0.0, 0.3], "its path, in r²SCAN": "With its copies this jump leads only among a few sites, so it carries no matter by itself."}, "result": {"about": "K is the current's work over the whole jump, divided by the jump's length, the charge e and the current density. It's negative where the atom is pushed along the electrons' flow, towards the anode, and K over the metal's resistivity is the wind's part of this jump's effective charge Z*. The field's direct force isn't in it. An element's measured Z* combines all the jumps that carry it through the crystal, and a solute's also has the flow of vacancies around it.", "the wind's coefficient K, in µΩ·cm, for a current along the jump": {"r²SCAN": 12, "PBEsol": 13, "RPBE": 16, "LAK": 18}, "K with the Fermi level 0.05 eV lower and higher, in r²SCAN": [11, 6], "direction": "The direction is uncertain, as a value lies within 20 µΩ·cm of zero or changes sign with the Fermi level. K's real sign may be the opposite, since this method often had the wrong sign against the few, uncertain measurements in transition metals. This record's doubts may reach the sign too.", "the size of its mean force at 10 MA/cm², in r²SCAN, eV/µm": 0.012, "the highest energy over the start, with no current, eV": {"r²SCAN": 0.5, "PBEsol": 0.42, "RPBE": 0.41}, "rates": {"about": "The common logarithm of (kT/h) exp(−E/kT), per second, for this jump once the vacancy is there, with the highest energy as E. The prefactor is assumed, so it may be a power of ten or two off. In our tests, larger cells changed such barriers by up to 7%, or by up to about 2.5 powers of ten at 105 °C.", "105 °C": {"r²SCAN": 6.2, "PBEsol": 7.3, "RPBE": 7.4}, "400 °C": {"r²SCAN": 9.4, "PBEsol": 10.0, "RPBE": 10.1}}}, "along the path, in r²SCAN": {"the atom's progress along the jump at each image, Å": [0.29, 0.51, 0.77, 1.06, 1.34, 1.63, 1.92, 2.18, 2.4], "energy at each image, eV": [0.0, 0.06, 0.23, 0.42, 0.5, 0.42, 0.23, 0.06, 0.0], "K in each stretch between images, µΩ·cm": [47, 19, 4, 1, 1, 4, 19, 47], "its nearest atoms in r²SCAN, Å": {"at the start": ["1 Re at 2.51", "1 Al at 2.59", "2 Al at 2.76", "1 Al at 2.82", "1 Al at 2.83", "2 Al at 2.84"], "at the top": ["1 Re at 2.41", "2 Al at 2.60", "2 Al at 2.75"]}, "the whole defect's resistivity, µΩ·cm per at.%": {"by our script, with Ziman's formula, along the jump": {"at the start": 32.6, "at the middle image": 34.7}}}, "series": ["The electrons' wind on the host atoms in conductors for wiring"], "structures, in r²SCAN": {"crystal": {"primitive vectors, Å": [[3.7939, -3.2875, 0.0], [3.7939, 3.2875, 0.0], [0.0, 0.0, 8.9985]], "atoms, Å": ["Al 2.4623 0 0", "Al 5.1256 0 4.4993", "Al 5.1256 0 0", "Al 2.4623 0 4.4993", "Al 3.7939 -2.4164 5.4038", "Al 3.7939 2.4164 0.9045", "Al 3.7939 -2.4164 8.094", "Al 3.7939 2.4164 3.5947", "Al 5.1655 -1.9208 2.2496", "Al 2.4224 1.9208 6.7489", "Al 2.4224 -1.9208 2.2496", "Al 5.1655 1.9208 6.7489", "Re 3.7939 0.2799 2.2496", "Re 3.7939 -0.2799 6.7489"], "supercell, in primitive vectors": [[2, -2, 0], [-2, 0, -1], [0, 2, -1]]}, "the jump's two sites, Å": [[3.7939, -2.4164, 5.4038], [3.7939, -2.4164, 8.094]], "the atom and its nearest at the start, from its first site": ["Al 0.001 -0.121 0.291", "Re 0 2.158 1.335", "Al -0.002 -1.683 -1.78", "Al -1.366 -2.24 1.407", "Al 1.367 -2.24 1.41", "Al -2.453 -0.869 -0.888", "Al 2.453 -0.882 -0.889", "Al 2.36 1.005 1.4", "Al -2.359 1.004 1.404", "Al -1.317 2.361 -0.895", "Al 1.317 2.376 -0.893", "Al 1.374 0.5 -3.159", "Al -1.375 0.501 -3.164", "Re 3.799 -1.159 1.352", "Re -3.797 -1.16 1.352", "Al 2.44 -0.862 3.592", "Al -2.441 -0.871 3.593", "Al 0.001 -1.688 4.274", "Al 1.302 2.299 3.579", "Al -1.303 2.31 3.577"], "the atom and its nearest at the top, from its first site": ["Al 0 -0.195 1.345", "Re 0 2.211 1.345", "Al -1.424 -2.376 1.343", "Al 1.424 -2.375 1.348", "Al 2.426 1.096 1.343", "Al -2.426 1.096 1.348", "Al 0.001 -1.678 4.291", "Al -0.002 -1.677 -1.601", "Al -2.431 -0.867 -0.874", "Al 2.431 -0.868 3.565", "Al -2.432 -0.878 3.566", "Al 2.432 -0.882 -0.876", "Al -1.305 2.342 -0.884", "Al 1.305 2.343 3.574", "Al -1.306 2.355 3.573", "Al 1.307 2.36 -0.882", "Re -3.787 -1.159 1.345", "Re 3.788 -1.159 1.345", "Re 0 -4.492 1.345"]}, "run_times": ["r²SCAN relaxation of the perfect crystal (14 atoms): 39 s on 8 vCPUs (Intel Xeon).", "r²SCAN relaxations and nudged elastic band in the DFT code (111 atoms): 4,298 s on 16 vCPUs (Intel Xeon Platinum 8488C).", "r²SCAN single points along a jump, with their models in local orbitals, in the DFT code (111 atoms): 1,028 s on 32 vCPUs (AMD EPYC).", "PBEsol stresses of the perfect crystal, for its volume, in the DFT code (14 atoms): 70 s on 8 vCPUs (AMD EPYC).", "PBEsol single points along a jump, with their models in local orbitals, in the DFT code (111 atoms): 1,238 s on 32 vCPUs (AMD EPYC 9755).", "RPBE stresses of the perfect crystal, for its volume, in the DFT code (14 atoms): 71 s on 8 vCPUs (AMD EPYC).", "RPBE single points along a jump, with their models in local orbitals, in the DFT code (111 atoms): 961 s on 32 vCPUs (Intel Xeon).", "LAK stresses of the perfect crystal, for its volume, in the DFT code (14 atoms): 175 s on 8 vCPUs (Intel Xeon).", "LAK single points along a jump, with their models in local orbitals, in the DFT code (111 atoms): 2,419 s on 32 vCPUs (Intel Xeon).", "r²SCAN residual resistivity in the DFT code (111 atoms): 417 s on 16 vCPUs (AMD EPYC)."]}